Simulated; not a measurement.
{"formula": "Ni2IrGa", "space_group": "P4/mmm", "property": "electric field gradients and quadrupole couplings", "method": {"name": "r²SCAN", "program": "our DFT code", "known_error": "These runs use our DFT code's usual PAW data, as the ground state did."}, "notes": ["The gradients are for atoms at rest. Vzz is the tensor's principal value of largest size. A coupling is the size of eQVzz/h, for the isotope's tabulated quadrupole moment Q (Stone, IAEA, INDC(NDS)-0833, 2021).", "Spin–orbit coupling is left out, which can move the gradients at and beside Ir. In our tests it moved some heavy elements' by next to nothing, and Bi's in Bi₂Se₃ by over half.", "The gradients are those of the magnetic state, whose order, uneven filling of the orbitals or slight distortion can give a site a gradient or an asymmetry that the structure's symmetry forbids. Where it makes a site's atoms differ, the largest is given. An NQR line leaves out the hyperfine field of that order, which would split it.", "The remaining notes are on the crystal's structure and ground state.", "r²SCAN can give a metal moments that are too large, or that the real one lacks, and can choose the wrong order."], "caution": "Some of these results are doubtful; see the notes after them.", "values": {"sites": {"Ni": {"Vzz_1e21_V_per_m2": 2.48, "asymmetry": 0.29, "isotope": "61Ni", "quadrupole_coupling_size_MHz": 9.7, "highest_NQR_line_MHz": 4.92}, "Ir": {"Vzz_1e21_V_per_m2": -18.5, "asymmetry": 0.0, "Vzz_axis": "along c", "isotope": "191Ir", "quadrupole_coupling_size_MHz": 365, "highest_NQR_line_MHz": 183}, "Ga": {"Vzz_1e21_V_per_m2": 4.39, "asymmetry": 0.0, "isotope": "69Ga", "quadrupole_coupling_size_MHz": 18.1, "highest_NQR_line_MHz": 9.07}}}, "structure": {"cell": {"a": 3.611, "c": 3.759}, "sites": [["Ni", "2e", 0, 0.5, 0.5], ["Ir", "1a", 0, 0, 0], ["Ga", "1c", 0.5, 0.5, 0]], "relaxed_in": "r²SCAN", "starting_structure": "a calculated one from the Alexandria database"}, "ground_state": {"method": "r²SCAN", "program": "our DFT code", "energy_above_hull_meV_per_atom": 23, "magnetic_order": "ferromagnetic", "kind_of_order_is_decided_in_this_method": false}, "notes_on_the_results": {"notes": ["By Löwdin's projections in our DFT code, Ir's d orbitals hold 8.13 electrons, and dxy + dx²−y² − (dxz + dyz)/2 − dz² is −0.05, with z along the axis of Vzz. These counts move charge from anions to cations, so they compare only between sites with like neighbours, and to about 0.03 electron. A positive imbalance makes Vzz more positive, but uneven p orbitals, which aren't counted, often outweigh it.", "The gradient at Ir is less sure than the known error says.", "The gradient at Ni is less sure than the known error says. In our repeats of gradients over 0.3 × 10²¹ V/m² that passed our other checks, our DFT code's and VASP's sizes differed by over a quarter at 17 of 48 sites of Ni, against 4% of the sites of most other elements.", "At Ni and Ga, a coarser mesh of k-points may change the gradient by up to a quarter, or by 0.04 × 10²¹ V/m² where it is small.", "The remaining notes are on the crystal's structure and ground state.", "The magnetic order is undecided, since the lowest states are too close to rank with confidence."]}, "run_times": {"this_property": ["Our DFT code, r²SCAN single point with electric field gradients (4 atoms, 20,328 k-points, spin-polarised): 58 s on 16 vCPUs (Intel Xeon).", "Our DFT code, r²SCAN single point with electric field gradients on a coarser k-mesh as a check (4 atoms, 7,680 k-points, spin-polarised): 3.1 min on 4 vCPUs (Intel Xeon).", "Our DFT code, r²SCAN single point (4 atoms, 4,056 k-points, spin-polarised): 89 s on 4 vCPUs (AMD EPYC).", "Together these used 34 vCPU-minutes."]}}